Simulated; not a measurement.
{"formula": "MgPd7Cu4", "space_group": "P-1", "property": "orbital make-up of the electronic states", "method": {"name": "r²SCAN, with Löwdin's projections of the states", "program": "our DFT code", "known_error": "In our tests on 61 crystals, our DFT code and VASP agreed within 0.05 eV on a centre and 1 point on a share nine times in ten, but another choice of orbitals often changes a share by 10 to 60% of itself, and typically moves a centre by 0.1 eV, or by 0.3 for an early metal's d and 0.7 for a metal's p."}, "notes": ["Our DFT code projects the states on free atoms' orbitals, made orthogonal by Löwdin's method, and our own script averages over energy, so counts and shares are approximate.", "A shell's centre is the mean energy of the middle 80% of its filled states, over all its element's atoms, and its marks are the means around their 10% and 90% points. Its count includes its share of the bonds, so a formally empty shell has one too.", "Energies are from the Fermi level, and states are counted down to −12 eV. A shell may have gaps between its marks, so its centre is a mean and needn't be a level. Weight in a distant band can pull a mark far out, and the centre too.", "Densities of states are of both spins, and are converged to about 5%, except beside narrow peaks and in dips. Those at the Fermi level are averaged over about 0.1 eV, so beside a steep edge they take in its tail.", "The rest of the states lies in shells that aren't named, such as most elements' outer s, or in no orbital, as between the atoms. Most metals' empty p shells aren't projected on, so their neighbours' counts and shares take in part of that weight."], "structure": {"cell": {"a": 4.722, "b": 5.367, "c": 7.143, "alpha": 76.92, "beta": 72.07, "gamma": 88.86}, "sites": [["Mg", "1a", 0, 0, 0], ["Pd", "1c", 0, 0.5, 0], ["Pd", "2i", 0.1694, 0.9182, 0.3397], ["Pd", "2i", 0.3242, 0.3333, 0.6609], ["Pd", "2i", 0.4941, 0.7488, 0.9969], ["Cu", "2i", 0.1674, 0.4176, 0.3315], ["Cu", "2i", 0.3417, 0.8286, 0.6612]], "relaxed_in": "r²SCAN", "starting_structure": "a calculated one from the Alexandria database"}, "values": {"filled_shells": {"Pd 4d": {"electrons_per_atom": 9.5, "centre_eV": -2.59, "lower_mark_eV": -4.5, "upper_mark_eV": -0.6}, "Cu 3d": {"electrons_per_atom": 9.8, "centre_eV": -2.16, "lower_mark_eV": -3.8, "upper_mark_eV": -0.9}}, "states_at_the_fermi_level_per_eV_per_atom": 0.37, "mean_states_per_eV_per_atom_in_ranges_from_the_fermi_level": {"−1.5 to 0 eV": 1.7, "−0.3 to 0 eV": 0.83, "0 to 0.3 eV": 0.31, "0 to 1.5 eV": 0.3}, "shares_at_the_fermi_level_percent": {"Pd 4d": 68, "Cu 3d": 10, "the rest": 22}, "states_at_the_fermi_level_per_eV_per_atom_of_its_element": {"Pd 4d": 0.43, "Cu 3d": 0.12}}, "ground_state": {"method": "r²SCAN", "program": "our DFT code", "energy_above_hull_meV_per_atom": 39, "magnetic_order": "none"}, "notes_on_the_results": {"notes": ["Within 1.5 eV of the Fermi level the density of states, per eV and atom and averaged over about 0.1 eV, is highest (2.38) at −1.35 eV. Within 1.5 eV of the Fermi level it is lowest (0.26) at the upper end of that range."]}, "run_times": {"this_property": ["Our DFT code, r²SCAN single point with density of states (12 atoms, 336 k-points, 1,950-point k-mesh for the density of states): 92 s on 16 vCPUs (AMD EPYC)."]}}